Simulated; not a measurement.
{"formula": "GaSb", "space_group": "P6_3mc", "property": "band gap under pressure", "method": {"name": "r²SCAN+rVV10, from cells of slightly less and more volume with the shape and atoms relaxed, at 0 K", "program": "dft", "known_error": "In our tests of r²SCAN on nine mostly stiff crystals without moments, the gap's dE/d ln V was on average 1.0 eV from the measured one and its dE/dP 7 meV per GPa, though a soft crystal's error per GPa can be many times that."}, "notes": ["The remaining notes are on the crystal's structure and ground state.", "The ground state's two gaps alone don't show whether spin–orbit coupling has inverted the bands.", "With spin–orbit coupling a gap in r²SCAN+rVV10 is usually too narrow, unless the bands are inverted, so it needn't be nearer the real one than the gap without."], "caution": "Some of these results are doubtful; see the notes after them.", "structure": {"cell": {"a": 4.301, "c": 7.094}, "sites": [["Ga", "2b", "1/3", "2/3", 0], ["Sb", "2b", "1/3", "2/3", 0.3737]], "relaxed_in": "r²SCAN+rVV10", "starting_structure": "a calculated one from the Materials Project"}, "values": {"gap_slope_with_pressure_meV_per_GPa": null, "gap_slope_with_log_volume_eV": null, "least_direct_gap_slope_with_log_volume_eV": null, "hydrostatic_bulk_modulus_GPa": 55.8}, "measured": ["Measured on GaSb (zincblende, F-43m): bulk modulus 56.3 GPa.", "Measured on GaSb (zincblende, F-43m): bulk modulus 57 GPa."], "ground_state": {"method": "r²SCAN+rVV10", "program": "dft", "energy_above_hull_meV_per_atom": 12, "band_gap_eV": 0.42, "band_gap_with_spin_orbit_eV": 0.19, "magnetic_order": "none"}, "notes_on_the_results": {"notes": ["With 2% less and more volume (steps of 0.02 in ln V), and the shape and atoms relaxed, the pressure changes by +1.17 and −1.06 GPa, which is a bulk modulus of 55.8 GPa. Each 1% of volume changes a by 0.34% and c by 0.32%.", "The r²SCAN+rVV10 gap changes by +40 meV when squeezed and by −61 meV when stretched. Those make no single slope. The squeezed side alone gives a dE/d ln V of −1.98 eV and the stretched side −3.06, and neither counts as a result.", "The least direct gap changes by +40 meV when squeezed and by −61 meV when stretched. Those make no single slope. The squeezed side alone gives a dE/d ln V of −1.98 eV and the stretched side −3.06, and neither counts as a result.", "Spin–orbit coupling more than halves the gap in r²SCAN+rVV10, so these values, which leave it out, may be far off.", "The remaining notes are on the crystal's structure and ground state.", "The crystal lies 12 meV per atom above another structure of this formula, one from the Materials Project in space group F-43m.", "In r²SCAN+rVV10, a gap as narrow as this crystal's is often half the real one, or less."]}, "run_times": {"this_property": ["r²SCAN+rVV10 relaxation in a fixed cell, 5 runs (4 atoms, 486 k-points): from 10 s (1 step) to 19 s (3 steps) on 4 vCPUs (AMD EPYC), summing to 70 s.", "r²SCAN+rVV10 single point with band energies, 3 runs (4 atoms, bands at 39 k-points): from 7 s (320 k-points) to 7 s (245 k-points) on 4 vCPUs (AMD EPYC), summing to 21 s.", "Together these used 6.1 vCPU-minutes."]}}